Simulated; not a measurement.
{"formula": "Ag2NiInF7", "space_group": "Imma", "property": "magnetic ground state among collinear orders", "method": {"name": "r²SCAN+U (U = 2.4 eV on Ni)", "program": "dft", "known_error": "On oxides and halides with a U in our tests, it told rightly whether a magnet has a net moment or is an antiferromagnet in 158 of 184, missed measured ordered moments by 0.3 μB on average, and gave an order to 10 of 11 that really have none. Its competing phases and elements may have used any of our builds. Put on one zero, their energies agreed within 0.13 meV per atom in nine of ten, but about one magnetic run in fifty ended in another state."}, "notes": ["The moments are spins alone, and a site's is that within a sphere whose radius is about 0.4 of its atom's shortest bond.", "In our tests on five chlorides and bromides, the gap in r²SCAN with a U was up to 1.5 eV too narrow. We have tested no fluoride, whose gap may be several eV too narrow."], "caution": "Some of these results are doubtful; see the notes after them.", "values": {"magnetic_order": "antiferromagnetic", "kind_of_order_is_decided_in_this_method": true, "net_moment_μB_per_formula_unit": 0.0, "site_moments_μB": {"Ni": [1.74, -1.74]}, "list_of_orders": [{"order": "the ground state's order (spins opposed in all of the Ni–Ni pairs at 3.75 Å and all at 6.58 Å)", "energy_meV_per_magnetic_atom": -14.3}, {"order": "spins opposed in all of the Ni–Ni pairs at 3.75 Å and half at 6.58 Å", "energy_meV_per_magnetic_atom": -13.9}, {"order": "spins opposed in all of the Ni–Ni pairs at 3.75 Å and none at 6.58 Å", "energy_meV_per_magnetic_atom": -13.5}, {"order": "spins opposed in half of the Ni–Ni pairs at 3.75 Å and half at 6.58 Å", "energy_meV_per_magnetic_atom": -7.1}, {"order": "parallel spins", "energy_meV_per_magnetic_atom": 0}]}, "measured": ["Measured: saturation moment per atom 0.00255 μB (spontaneous moment, extrapolated to 0 K, magnetisation)."], "structure": {"cell": {"a": 7.505, "b": 10.6, "c": 7.796}, "sites": [["Ag", "4a", 0, 0, 0], ["Ag", "4c", 0.25, 0.25, 0.25], ["Ni", "4d", 0.25, 0.25, 0.75], ["In", "4b", 0, 0, 0.5], ["F", "4e", 0, 0.25, 0.8262], ["F", "8h", 0, 0.1007, 0.2687], ["F", "16j", 0.2072, 0.1189, 0.5683]], "relaxed_in": "r²SCAN+U (U = 2.4 eV on Ni)", "starting_structure": "a calculated one from the Materials Project"}, "ground_state": {"method": "r²SCAN+U", "program": "dft", "energy_above_hull_meV_per_atom": 12}, "notes_on_the_results": {"notes": ["By their coarse meshes of k-points, the list's energies can be several meV off.", "Spins are opposed in all of the Ni–Ni pairs at 3.75 Å. The spins form alternating (110) layers, 3.1 Å apart. The pairs that F bridges at over 140° are Ni–F–Ni at 3.75 Å (145°), all opposed.", "This is the lowest state found from eight collinear starts. The list's distances and energies, per Ni, are from rougher runs with fewer k-points, on the structure relaxed from parallel spins. With the full k-points, and relaxed only where that promised a gain, this state lies 14.3 meV per Ni below parallel spins. Relaxing this order promised next to no gain, so its structure is the one to which the parallel start relaxed. The list leaves out further states, from −0.9 up."]}}